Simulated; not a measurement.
{"formula": "V2Pt9Al", "space_group": "P4/mmm", "property": "magnetic ground state among collinear orders", "method": {"name": "r²SCAN", "program": "dft", "known_error": "On metals of V to Ni other than oxides and halides in our tests, it told rightly whether a magnet has a net moment or is an antiferromagnet in 82 of 96, made strong magnets' net moments 14% too large on average, and gave moments to 13 of 22 that have no magnetic order. Its competing phases and elements may have used any of our builds. Put on one zero, their energies agreed within 0.13 meV per atom in nine of ten, but about one magnetic run in fifty ended in another state."}, "notes": ["The moments are spins alone, and a site's is that within a sphere whose radius is about 0.4 of its atom's shortest bond.", "A label such as Pt1 counts that element's sites, in the structure's order.", "The values with spin–orbit coupling rest on a further run, with no atom moved and the spins started along c. All the others leave it out.", "Plain r²SCAN's moments in the antiferromagnetic metals that we tested were about right where the measured ones are large, but 1 to 2 μB too high where those are about 2 μB or less. Plain r²SCAN also gives moments, small or large, to many metals that have no magnetic order."], "caution": "Some of these results are doubtful; see the notes after them.", "values": {"magnetic_order": "antiferromagnetic", "kind_of_order_is_decided_in_this_method": true, "net_moment_μB_per_formula_unit": 0.0, "site_moments_μB": {"V": [1.42, -1.42], "Pt1": [0.05, -0.05], "Pt3": [0.05, -0.05], "Pt4": [0.04, -0.04]}, "with_spin_orbit": {"sizes_of_spin_moments_μB": {"V": 1.46}}, "without_it_on_the_same_k_points": {"sizes_of_spin_moments_μB": {"V": 1.47}}, "list_of_orders": [{"order": "the ground state's order (spins opposed in none of the V–V pairs at 3.89 Å, all at 3.97 Å and none at 7.75 Å)", "energy_meV_per_magnetic_atom": -21}, {"order": "spins opposed in none of the V–V pairs at 3.89 Å, all at 3.97 Å and all at 7.75 Å", "energy_meV_per_magnetic_atom": -8.9}, {"order": "parallel spins", "energy_meV_per_magnetic_atom": 0}, {"order": "spins opposed in none of the V–V pairs at 3.89 Å, none at 3.97 Å and all at 7.75 Å", "energy_meV_per_magnetic_atom": 1.8}, {"order": "spins opposed in all of the V–V pairs at 3.89 Å, all at 3.97 Å and all at 7.75 Å", "energy_meV_per_magnetic_atom": 30}]}, "structure": {"cell": {"a": 3.886, "c": 11.737}, "sites": [["V", "2g", 0, 0, 0.3303], ["Pt", "1c", 0.5, 0.5, 0], ["Pt", "2e", 0, 0.5, 0.5], ["Pt", "2h", 0.5, 0.5, 0.3337], ["Pt", "4i", 0, 0.5, 0.1683], ["Al", "1a", 0, 0, 0]], "relaxed_in": "r²SCAN", "starting_structure": "a calculated one from the Alexandria database"}, "ground_state": {"method": "r²SCAN", "program": "dft", "energy_above_hull_meV_per_atom": 3}, "notes_on_the_results": {"notes": ["By their coarse meshes of k-points, the list's energies can be several meV off.", "Spins are parallel out to 3.89 Å, and opposed in all of the V–V pairs at 3.98 Å and in none at 5.50 Å. The spins form (001) layers 4.0 to 7.8 Å apart, two up and two down.", "This is the lowest state found from 13 collinear starts. The list's distances and energies, per V, are from rougher runs with fewer k-points, on the structure relaxed from parallel spins. With the two compared states relaxed and with the full k-points, this state lies 8.5 meV per V below parallel spins. The list leaves out further states, from +32 up."]}}